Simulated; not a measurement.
{"formula": "BiSb", "space_group": "P2/m", "property": "plasma frequency and Fermi velocity", "method": {"name": "r²SCAN+rVV10", "program": "The DFT code and BoltzTraP2 26.3.1", "known_error": "In our tests on 28 metals, its plasma frequencies missed the measured ones by 13% in the median and were mostly too high, most of all in the magnets Fe and FeSn, at 1.7 and 2.6 times the measured."}, "caution": "Some of these results are doubtful; see the notes after them.", "values": {"plasma_frequency_eV": null, "rms_fermi_velocity_1e5_m_per_s": null, "resistivity_times_mean_free_path_1e-16_ohm_m2": null}, "structure": {"cell": {"a": 4.667, "b": 4.43, "c": 6.495, "beta": 94.9}, "sites": [["Bi", "2m", 0.0328, 0, 0.2367], ["Sb", "2n", 0.4676, 0.5, 0.2768]], "relaxed_in": "r²SCAN+rVV10", "starting_structure": "a calculated one from the Alexandria database"}, "ground_state": {"method": "r²SCAN+rVV10", "program": "dft", "energy_above_hull_meV_per_atom": 14, "magnetic_order": "none"}, "notes_on_the_results": {"notes": ["The sums over the Fermi surface are at 300 K, without spin–orbit coupling. The plasma frequency is Drude's, unscreened. All electrons are taken to have one mean free path λ, which isn't calculated. Correlations that make electrons heavier are left out. The figures below failed a check, so they are only a guide, and aren't given as values.", "The plasma frequency is 1.86 eV at 25° from a, 1.82 along b and 1.65 at 7° from [101], with a root mean square of 1.78. The root-mean-square velocity is 7.32 × 10⁵ m/s. On their own k-mesh, these sums have 0.075 states per eV and atom at the Fermi level.", "The resistivity times λ is 109 × 10⁻¹⁶ Ω m² at 24° from [10−1], 118 along b and 137 at 5° from [101], with a harmonic mean of 120.", "These figures aren't settled: between the two densest k-meshes that were used, the lowest, the middle and the highest plasma frequency differ by 0.16, 0.25 and 0.09 eV, and their root mean square by 9%.", "These figures fail our check of the slopes at some points, where the interpolated ones are about 8% too shallow.", "The remaining notes are on the crystal's structure and ground state.", "The crystal lies 14 meV per atom above another structure of this formula, one from the Materials Project in space group R3m."]}, "run_times": {"this_property": ["r²SCAN+rVV10 single point with band energies (4 atoms, 350 k-points, bands at 161 k-points): 13 s on 4 vCPUs (Intel Xeon).", "r²SCAN+rVV10 single point with band energies, 11 runs (4 atoms, 350 k-points): from 6 s (bands at 432 k-points) to 21 s (bands at 3,050 k-points) on 16 vCPUs, summing to 2.2 min.", "BoltzTraP2, band interpolation and Boltzmann transport, 3 runs (4 atoms): from 5 s (5 bands, 161 irreducible k-points) to 12 s (6 bands, 1,136 irreducible k-points) on 4 vCPUs (AMD EPYC), summing to 25 s.", "BoltzTraP2, band interpolation and Boltzmann transport, 2 runs (4 atoms, 6 bands): 30 s (3,244 irreducible k-points) and 3.5 min (9,150 irreducible k-points) on 32 vCPUs (Intel Xeon).", "Together these used 2.8 vCPU-hours."]}}